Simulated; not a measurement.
{"material": "amorphous Al₆₁Si₃₉ oxide", "nominal_atomic_percent": {"Al": 22.63, "O": 62.89, "Si": 14.47}, "how_its_cells_were_made": "The learned potential PET-MAD-S 1.6 cooled 6 melts of about 97 atoms (starting temperature 3500 to 4000 K) at 78 to 89 K/ps, with its pressure corrected to DFT's, to 45% of their starting temperature, and then to 300 K in a few ps. VASP, in r²SCAN+rVV10 without spin, then relaxed each glass's atoms and volume at 0 K. Springs kept the hot anions from pairing. So fast a quench leaves more disorder than a real glass has, and the composition may really crystallise or unmix.", "cell": "Number 6 of 6. One cell's values scatter about the glass's.", "atoms_in_the_cell": {"Al": 22, "O": 61, "Si": 14}, "structure": {"method": "A learned potential's quench, last relaxed in r²SCAN+rVV10 by our DFT code.", "cubic_cell_side_angstrom": 10.362, "positions_angstrom": {"Al": [[5.82, 8.89, 3.07], [1.3, 7.49, 2.54], [7.56, 4.56, 2.26], [7.94, 5.59, 4.66], [1.27, 8.22, 5.23], [0.25, 8.54, 8.34], [8.98, 7.69, 2.93], [0.27, 3.38, 9.38], [3.24, 1.85, 9.88], [0.44, 4.6, 4.29], [8.29, 2.73, 4.18], [9.36, 4.34, 7.0], [1.46, 6.11, 7.82], [8.88, 1.34, 6.51], [4.1, 9.64, 5.95], [4.02, 7.28, 7.45], [7.39, 9.33, 0.98], [5.65, 1.12, 4.46], [5.36, 1.23, 1.12], [4.85, 9.39, 9.42], [1.27, 0.58, 6.7], [3.2, 2.33, 2.67]], "O": [[4.18, 7.81, 5.7], [8.54, 5.44, 0.13], [7.53, 8.58, 2.77], [8.66, 3.0, 6.06], [4.43, 7.98, 0.02], [10.17, 1.43, 7.75], [0.89, 4.43, 0.3], [1.82, 4.38, 5.22], [0.0, 8.03, 3.98], [4.11, 2.39, 8.44], [4.82, 7.5, 3.04], [9.55, 5.27, 5.4], [6.64, 9.67, 9.45], [0.72, 10.16, 0.19], [7.8, 8.17, 7.54], [10.35, 0.79, 5.36], [0.8, 7.56, 6.88], [4.28, 9.09, 7.74], [7.97, 7.88, 0.18], [6.03, 4.74, 1.54], [2.22, 9.65, 5.71], [9.64, 1.93, 10.23], [2.33, 7.28, 4.1], [1.51, 2.02, 9.39], [8.9, 3.63, 8.68], [7.26, 4.13, 4.02], [7.98, 5.59, 7.76], [2.22, 1.83, 4.03], [4.06, 5.28, 10.19], [7.38, 1.32, 4.5], [10.07, 7.43, 1.5], [5.25, 9.76, 4.47], [2.63, 7.01, 8.9], [1.99, 9.05, 2.15], [0.76, 5.5, 2.81], [9.31, 9.69, 8.88], [8.43, 2.97, 2.09], [7.01, 6.67, 5.57], [4.26, 3.56, 6.1], [4.88, 1.76, 2.94], [3.01, 5.82, 6.89], [5.59, 6.67, 7.87], [5.83, 9.93, 1.64], [2.34, 6.48, 1.23], [0.57, 4.59, 7.88], [4.42, 2.84, 0.58], [8.53, 0.21, 1.34], [8.35, 6.04, 3.0], [7.62, 0.38, 7.17], [4.16, 5.47, 4.52], [10.15, 2.94, 3.95], [4.66, 1.06, 6.05], [1.26, 9.96, 8.2], [0.33, 0.64, 2.72], [6.33, 4.26, 9.4], [10.29, 7.08, 9.26], [4.27, 0.45, 10.18], [2.51, 1.3, 1.39], [2.73, 3.95, 2.27], [2.28, 1.93, 6.69], [6.85, 1.91, 0.42]], "Si": [[3.29, 4.74, 5.66], [6.99, 6.83, 7.16], [3.82, 2.22, 6.9], [9.26, 6.97, 0.15], [8.36, 1.74, 0.94], [7.83, 4.71, 9.19], [7.77, 9.61, 8.28], [5.23, 4.24, 0.26], [3.43, 6.75, 10.33], [0.28, 0.75, 9.27], [1.42, 0.07, 1.61], [0.67, 1.52, 4.01], [3.95, 7.03, 4.26], [1.69, 4.92, 1.58]]}}, "density": {"method": "The volume that VASP's r²SCAN+rVV10 gave after the learned potential's quench.", "known_error": "It was 4% from the measured density (root mean square) in 45 oxide glasses and dense films.", "g_per_cm3": 2.93}, "thermal_conductivity": {"method": "Calculated by the harmonic theory of Allen and Feldman, in r²SCAN+rVV10 without spin, by our plane-wave PAW DFT code. That relaxed the cell's atoms again at its volume, to 0.003 eV/Å, and found its force constants by perturbation theory, at 500 eV and Γ. They were interpolated to 4×4×4 wavevectors, with the long-ranged forces of the Born charges. A mode's diffusivity sums its couplings to the others by the heat flux, and we gave that sum's delta function a Gaussian's standard deviation of 1.6 meV, which is four spacings of the lower half of the modes. The modes have Bose–Einstein statistics, and the structure is frozen at every temperature. Anharmonicity, the long free paths of sound waves, any electrons' heat and a film's interfaces are left out.", "known_error": "It usually reads low, and it failed its check on films. For about 55 bulk oxide glasses at room temperature, it gave a median 0.8 of the measured value, and 0.65 to 1.1 for eight in ten. About a quarter of those were measured as diffusivities, which we multiplied by our own heat capacities. For 19 oxide and nitride films the median was 0.8 too, but that range was 0.5 to 1.6, and it predicted the changes between one laboratory's films no better than assuming none. In–Zn and In–Ga–Zn oxides read 0.45 to 0.75, and no oxide of Hf or Zr could be checked. Other temperatures are nearly unchecked, and the cold values can be much lower still, as Si₃N₄'s was at 100 K.", "at_300_k_w_per_m_k": 1.23, "along_x_y_and_z_at_300_k_w_per_m_k": [1.08, 1.26, 1.35], "by_temperature_w_per_m_k": {"100 K": 0.513, "150 K": 0.777, "200 K": 0.976, "250 K": 1.12, "300 K": 1.23, "400 K": 1.38, "500 K": 1.46, "600 K": 1.52}}, "dielectric_response": {"method": "Perturbation theory in r²SCAN+rVV10 by our DFT code, on a shifted 2×2×2 mesh, with the ions' part from the harmonic modes at Γ. One soft mode can dominate that part in a cell.", "known_error": "These weren't themselves checked against measurements. In 356 oxide cells both constants were a median 2% above those of a method in VASP, whose static constant erred by about 25% against measured oxides. That one was 1.6 to 1.8 times too high for five of nine films with much La or Zr, and only 0.4 to 0.6 of the four highest measured constants, those of Nb₂O₅, SrTa₂O₆, LaLuO₃ and a bismuth borate.", "electronic_dielectric_constant": 2.63, "static_dielectric_constant": 6.94, "mean_born_charges_e": {"Al": 2.78, "O": -1.74, "Si": 3.22}}, "run_times": ["r²SCAN+rVV10 relaxation, perturbation theory with a field and Allen–Feldman sums in our DFT code (97 atoms): 380 s on 16 vCPUs (AMD EPYC)."]}